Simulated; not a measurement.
{"material": "amorphous Ta₁O₂.₁₄N₀.₂₄ on monolayer WSe₂", "family": "amorphous insulators on monolayer channels", "design": {"channel": "WSe2", "host": "Ta", "guest": null, "share": 0.4, "nitrogen": 0.1}, "what": "one periodic stack of amorphous Ta₁O₂.₁₄N₀.₂₄ and monolayer WSe₂, with two interfaces", "formula": "Ta35W12H8N9O78Se24", "method": "A stack is periodic, with one perfect trigonal prismatic sheet of 12 formula units between the two faces of a film of the insulator. The film was melted and quenched alone by the learned potential PET-MAD, with every mass set to 25 u, and four hydrogens on each face, which extra anions balance (two H₂O in an oxide). Restraints kept it within 21 Å, the anions apart, and each hydrogen on an anion near its face. That potential, with D3's dispersion, laid the sheet on the film and set the stack's height. Then r²SCAN+rVV10 relaxed its atoms for up to about eight steps at Γ, and r²SCAN at one other k-point lined up the sheet and the film's middle by the potentials at their atoms. The insulator's edges are medians over 6 cells of the glass alone, which PET-MAD quenched and r²SCAN relaxed. They are from PBE0 with 1/ε∞ of exact exchange, in one snapshot of PET-MAD's zero-point and 300 K vibrations. The sheet is cut from the 2H crystal, as r²SCAN+rVV10 relaxes that. Its edges are the free sheet's in HSE06, each moved as spin–orbit coupling moves r²SCAN's. The code is our DFT code, but for the crystal, the spin–orbit shifts and the glass's ε∞, which are VASP's.", "check_against_measurements": {"summary": "This method failed its check, against 20 barriers for holes by photoemission on MoS₂ and WS₂ of one or more layers. A change of insulator was 1.31 eV off (root mean square), where 0.5 was allowed and predicting no change gives 1.28. The values were 1.0 eV off, and the worst, one each of TiO₂ and ZnO, 2.5 eV. Three changes of channel on silica were 0.95 eV off, against 0.57. Six conduction edges by internal photoemission were from 0.4 eV too low to 1.4 eV too high. These figures are from before hydrogen was tethered to the anions in the melt. The channel's gap, which the barrier for electrons subtracts, is unchecked, as are the density, the permittivity and the bonds.", "properties": {}}, "caveats": ["The barriers rest on the dipoles of the film's faces, which the potential and the assumed amount of hydrogen set, and the standard errors leave that out. The potential feels no long-range field, and nothing keeps a film unpolarised. So a stack's barriers are for the film's middle, between faces whose own can differ by 2 eV. An insulator that is grown on a sheet may meet it quite differently, and its screening of the sheet's gap isn't included.", "A stack has a gap if r²SCAN gives it over 0.3 eV at its one k-point. The others are averaged in, and the mean is unsound if they are the majority.", "By our own rule, a cell is partly crystallised if its cations' strongest Bragg peak is over half a perfect crystal's. Glassy ones have 0.15 to 0.4 of it, and some lie between.", "The hybrid's gaps of these glasses can miss those of real films by about 2 eV either way. Silica's is 9.9 eV against a measured 8.9 (Afanas'ev and Stesmans, 2000).", "The quick quench leaves defects in some films, such as molecules of water, or silicon with under four anions."], "this_stack": {"electron_barrier_ev": -0.293, "hole_barrier_ev": 3.309, "r2scan_gap_at_one_k_point_ev": 0.761}, "mean_of_all_stacks": {"electron_barrier_ev": 0.1, "hole_barrier_ev": 2.92, "percent_with_a_gap": 93.75}, "partly_crystallised": false, "strongest_bragg_peak_of_the_cations": 0.23, "closest_pair_across_without_hydrogen": {"atoms": "Se–O", "angstrom": 2.91}, "hydrogens_on_no_anion": 0, "oxygens_with_two_or_more_hydrogens": 1, "quench_ps": 13.8, "structure_from_learned_potential": {"lattice_angstrom": [[11.424, 0.0, 0.0], [-5.712, 9.894, 0.0], [0.0, 0.0, 28.144]], "sites_fractional": [["W", 0.1491, 0.6648, 0.0647], ["Se", 0.815, 0.331, 0.0057], ["Se", 0.816, 0.3316, 0.1236], ["W", 0.3145, 0.9967, 0.0657], ["Se", 0.9827, 0.6647, 0.0054], ["Se", 0.9826, 0.6648, 0.1239], ["W", 0.148, 0.1636, 0.0646], ["Se", 0.8162, 0.8312, 0.0048], ["Se", 0.8152, 0.8312, 0.1236], ["W", 0.3163, 0.4995, 0.0645], ["Se", 0.9824, 0.1648, 0.0054], ["Se", 0.9807, 0.164, 0.123], ["W", 0.4828, 0.831, 0.0646], ["Se", 0.1494, 0.4985, 0.0054], ["Se", 0.1494, 0.4983, 0.1236], ["W", 0.4829, 0.3318, 0.0654], ["Se", 0.1495, 0.9976, 0.0058], ["Se", 0.1474, 0.9975, 0.1241], ["W", 0.6498, 0.6651, 0.0641], ["Se", 0.316, 0.3312, 0.0061], ["Se", 0.3153, 0.332, 0.1233], ["W", 0.8148, 0.9968, 0.0641], ["Se", 0.4828, 0.6649, 0.0051], ["Se", 0.4837, 0.665, 0.1233], ["W", 0.6486, 0.1644, 0.0649], ["Se", 0.316, 0.832, 0.0059], ["Se", 0.316, 0.8299, 0.1243], ["W", 0.8161, 0.4986, 0.0647], ["Se", 0.4796, 0.1637, 0.0074], ["Se", 0.4826, 0.1645, 0.1244], ["W", 0.9818, 0.8308, 0.0646], ["Se", 0.6486, 0.4966, 0.0056], ["Se", 0.65, 0.4995, 0.1239], ["W", 0.9825, 0.332, 0.0644], ["Se", 0.6486, 0.9986, 0.0053], ["Se", 0.6492, 0.9976, 0.1236], ["O", 0.6119, 0.5998, 0.7416], ["O", 0.4873, 0.3865, 0.7953], ["O", 0.9284, 0.8553, 0.7766], ["O", 0.2308, 0.1577, 0.3221], ["N", 0.3599, 0.6095, 0.2279], ["O", 0.0258, 0.5752, 0.5162], ["O", 0.6526, 0.6886, 0.6451], ["Ta", 0.7356, 0.7711, 0.7756], ["Ta", 0.3595, 0.2017, 0.7778], ["O", 0.587, 0.823, 0.7589], ["O", 0.4287, 0.0939, 0.3305], ["O", 0.0415, 0.4806, 0.5964], ["O", 0.4549, 0.1375, 0.7369], ["O", 0.0404, 0.0025, 0.3888], ["Ta", 0.8477, 0.8654, 0.6439], ["O", 0.0568, 0.6824, 0.7291], ["Ta", 0.6729, 0.4716, 0.7926], ["Ta", 0.9077, 0.2415, 0.7928], ["O", 0.2058, 0.6715, 0.658], ["O", 0.7465, 0.6422, 0.8194], ["O", 0.5552, 0.1586, 0.438], ["Ta", 0.4454, 0.0517, 0.6796], ["O", 0.1539, 0.2861, 0.4092], ["O", 0.3951, 0.4057, 0.2846], ["Ta", 0.2748, 0.3051, 0.5646], ["O", 0.7372, 0.6207, 0.3826], ["O", 0.2567, 0.9557, 0.6637], ["O", 0.8079, 0.1977, 0.5696], ["O", 0.3673, 0.5493, 0.6731], ["Ta", 0.1066, 0.7706, 0.6632], ["Ta", 0.6504, 0.5798, 0.5891], ["Ta", 0.1786, 0.1726, 0.6733], ["O", 0.0174, 0.0416, 0.6461], ["Ta", 0.4972, 0.9741, 0.3406], ["Ta", 0.7474, 0.2106, 0.4149], ["Ta", 0.2583, 0.4418, 0.2661], ["O", 0.7468, 0.4654, 0.7333], ["O", 0.4192, 0.3203, 0.3768], ["O", 0.4377, 0.2078, 0.2425], ["Ta", 0.9595, 0.5821, 0.5791], ["O", 0.219, 0.9972, 0.8016], ["Ta", 0.6002, 0.1771, 0.8561], ["Ta", 0.1854, 0.5212, 0.533], ["O", 0.3819, 0.3273, 0.7128], ["O", 0.0762, 0.7631, 0.5952], ["O", 0.0113, 0.0016, 0.8631], ["Ta", 0.9127, 0.1754, 0.5209], ["O", 0.9085, 0.3955, 0.7716], ["O", 0.441, 0.829, 0.3857], ["O", 0.148, 0.3123, 0.6755], ["N", 0.252, 0.7552, 0.4621], ["O", 0.4393, 0.1702, 0.8323], ["O", 0.5059, 0.8399, 0.4854], ["O", 0.2537, 0.6072, 0.2603], ["O", 0.0187, 0.7521, 0.4002], ["O", 0.5686, 0.2402, 0.5345], ["Ta", 0.8434, 0.8146, 0.5055], ["O", 0.3506, 0.0141, 0.5092], ["O", 0.2944, 0.2166, 0.6192], ["O", 0.9212, 0.5693, 0.6514], ["O", 0.9142, 0.2881, 0.3814], ["O", 0.509, 0.9786, 0.8339], ["O", 0.6718, 0.6534, 0.5155], ["O", 0.6724, 0.0806, 0.3657], ["Ta", 0.0659, 0.6724, 0.4534], ["O", 0.2207, 0.2214, 0.8154], ["Ta", 0.0575, 0.0265, 0.7985], ["O", 0.0791, 0.3431, 0.8272], ["Ta", 0.6283, 0.4361, 0.3884], ["N", 0.8031, 0.153, 0.4684], ["Ta", 0.6244, 0.1562, 0.5776], ["O", 0.1348, 0.4028, 0.3196], ["Ta", 0.103, 0.4089, 0.3838], ["O", 0.5768, 0.4461, 0.6416], ["O", 0.2899, 0.1101, 0.4343], ["O", 0.1808, 0.0971, 0.7345], ["O", 0.6149, 0.3765, 0.324], ["Ta", 0.6558, 0.9771, 0.808], ["O", 0.0198, 0.4232, 0.6887], ["N", 0.5752, 0.1796, 0.6399], ["O", 0.8613, 0.8316, 0.3217], ["O", 0.0432, 0.358, 0.5056], ["N", 0.4765, 0.4864, 0.5621], ["O", 0.7304, 0.8694, 0.831], ["Ta", 0.6701, 0.9495, 0.7024], ["O", 0.3526, 0.2958, 0.5042], ["Ta", 0.4833, 0.5081, 0.491], ["O", 0.7727, 0.5142, 0.5699], ["O", 0.5977, 0.1767, 0.917], ["O", 0.9601, 0.8068, 0.6725], ["O", 0.8137, 0.8344, 0.4409], ["O", 0.2776, 0.7124, 0.5571], ["N", 0.3258, 0.5386, 0.4913], ["Ta", 0.2126, 0.167, 0.3876], ["Ta", 0.4414, 0.1844, 0.4775], ["Ta", 0.4054, 0.6985, 0.4342], ["O", 0.9741, 0.7664, 0.4949], ["O", 0.7825, 0.8612, 0.7123], ["Ta", 0.9005, 0.8153, 0.3858], ["N", 0.234, 0.4451, 0.5867], ["O", 0.8302, 0.7838, 0.5824], ["O", 0.0987, 0.1935, 0.5465], ["O", 0.5529, 0.4027, 0.4554], ["Ta", 0.5, 0.5044, 0.6878], ["O", 0.5319, 0.6367, 0.4366], ["O", 0.8752, 0.9868, 0.5224], ["O", 0.0445, 0.5264, 0.4184], ["O", 0.7053, 0.3687, 0.8353], ["Ta", 0.4276, 0.2577, 0.3064], ["Ta", 0.1804, 0.4924, 0.6482], ["Ta", 0.3756, 0.8601, 0.5171], ["O", 0.7559, 0.9767, 0.6428], ["O", 0.5128, 0.9155, 0.2854], ["O", 0.4939, 0.9186, 0.6868], ["N", 0.7717, 0.1543, 0.8401], ["O", 0.5137, 0.9752, 0.5677], ["O", 0.149, 0.3145, 0.2204], ["N", 0.7398, 0.0916, 0.7475], ["O", 0.2784, 0.5629, 0.3939], ["Ta", 0.9291, 0.5065, 0.7149], ["O", 0.7518, 0.3855, 0.4087], ["O", 0.9768, 0.1236, 0.7748], ["H", 0.4476, 0.6926, 0.2391], ["H", 0.187, 0.298, 0.1921], ["H", 0.448, 0.1324, 0.2332], ["H", 0.7864, 0.7615, 0.3043], ["H", 0.9262, 0.9392, 0.8777], ["H", 0.1052, 0.4264, 0.8437], ["H", 0.1929, 0.2898, 0.8209], ["H", 0.2527, 0.9844, 0.8316]]}, "structure_after_r2scan": {"lattice_angstrom": [[11.424, 0.0, 0.0], [-5.712, 9.894, 0.0], [0.0, 0.0, 28.144]], "sites_fractional": [["W", 0.135, 0.6511, 0.0639], ["Se", 0.8014, 0.3169, 0.0048], ["Se", 0.8017, 0.3173, 0.1235], ["W", 0.3005, 0.9836, 0.0645], ["Se", 0.9677, 0.6505, 0.0046], ["Se", 0.9683, 0.6508, 0.1233], ["W", 0.1347, 0.1506, 0.0641], ["Se", 0.8018, 0.8176, 0.0044], ["Se", 0.8009, 0.8168, 0.1232], ["W", 0.3015, 0.4847, 0.064], ["Se", 0.968, 0.1509, 0.0048], ["Se", 0.9674, 0.1504, 0.1231], ["W", 0.4684, 0.8177, 0.0639], ["Se", 0.1349, 0.4843, 0.0045], ["Se", 0.1353, 0.4856, 0.1233], ["W", 0.468, 0.3173, 0.0646], ["Se", 0.1349, 0.9842, 0.0048], ["Se", 0.134, 0.9839, 0.1237], ["W", 0.6352, 0.6504, 0.0636], ["Se", 0.3018, 0.3174, 0.0049], ["Se", 0.3016, 0.3183, 0.1235], ["W", 0.8007, 0.9834, 0.0639], ["Se", 0.468, 0.6507, 0.0045], ["Se", 0.4696, 0.6514, 0.1229], ["W", 0.6349, 0.1504, 0.0641], ["Se", 0.3017, 0.8183, 0.0047], ["Se", 0.3014, 0.8168, 0.1234], ["W", 0.8016, 0.4836, 0.0641], ["Se", 0.467, 0.1505, 0.0056], ["Se", 0.4683, 0.15, 0.1236], ["W", 0.9681, 0.8175, 0.064], ["Se", 0.6343, 0.4825, 0.0047], ["Se", 0.6355, 0.4847, 0.1234], ["W", 0.9685, 0.3182, 0.0641], ["Se", 0.6348, 0.9843, 0.0045], ["Se", 0.6344, 0.9833, 0.1235], ["O", 0.6158, 0.601, 0.7387], ["O", 0.4805, 0.3756, 0.7892], ["O", 0.934, 0.8461, 0.7724], ["O", 0.2339, 0.1597, 0.3231], ["N", 0.353, 0.617, 0.2319], ["O", 0.0376, 0.5897, 0.519], ["O", 0.6282, 0.6869, 0.6403], ["Ta", 0.744, 0.7754, 0.7738], ["Ta", 0.3643, 0.1824, 0.7908], ["O", 0.6018, 0.8296, 0.7561], ["O", 0.4373, 0.1022, 0.3316], ["O", 0.0464, 0.4866, 0.596], ["O", 0.4663, 0.1445, 0.7411], ["O", 0.044, 0.0072, 0.3907], ["Ta", 0.873, 0.8953, 0.6433], ["O", 0.063, 0.6897, 0.7307], ["Ta", 0.6671, 0.4678, 0.7916], ["Ta", 0.9072, 0.2362, 0.784], ["O", 0.2043, 0.6697, 0.6595], ["O", 0.733, 0.639, 0.8182], ["O", 0.5616, 0.1642, 0.4395], ["Ta", 0.4552, 0.0617, 0.6833], ["O", 0.1559, 0.2873, 0.413], ["O", 0.3939, 0.4091, 0.2855], ["Ta", 0.2744, 0.3074, 0.5638], ["O", 0.7376, 0.6275, 0.3837], ["O", 0.2672, 0.959, 0.6668], ["O", 0.8131, 0.2059, 0.5693], ["O", 0.3621, 0.5543, 0.675], ["Ta", 0.1137, 0.7782, 0.6666], ["Ta", 0.6522, 0.5849, 0.5896], ["Ta", 0.2045, 0.1946, 0.6777], ["O", 0.0342, 0.0583, 0.6443], ["Ta", 0.5036, 0.98, 0.3401], ["Ta", 0.7508, 0.2174, 0.4141], ["Ta", 0.2568, 0.4437, 0.2665], ["O", 0.7512, 0.4643, 0.734], ["O", 0.4208, 0.3277, 0.3767], ["O", 0.4368, 0.2165, 0.2427], ["Ta", 0.9648, 0.5928, 0.5833], ["O", 0.2205, 0.9718, 0.7999], ["Ta", 0.6219, 0.1741, 0.8606], ["Ta", 0.1848, 0.526, 0.535], ["O", 0.3844, 0.3357, 0.6988], ["O", 0.0891, 0.7734, 0.5973], ["O", 0.0181, 0.9834, 0.862], ["Ta", 0.916, 0.1813, 0.5212], ["O", 0.9302, 0.4175, 0.7752], ["O", 0.4484, 0.8318, 0.3846], ["O", 0.1453, 0.3145, 0.6822], ["N", 0.2579, 0.7611, 0.4624], ["O", 0.444, 0.1664, 0.8438], ["O", 0.5092, 0.8426, 0.4864], ["O", 0.2527, 0.6108, 0.2662], ["O", 0.0202, 0.7545, 0.4023], ["O", 0.567, 0.2459, 0.5349], ["Ta", 0.8429, 0.8188, 0.5082], ["O", 0.3509, 0.0177, 0.5093], ["O", 0.2906, 0.2136, 0.6155], ["O", 0.9293, 0.5795, 0.6521], ["O", 0.917, 0.2978, 0.3801], ["O", 0.5289, 0.9943, 0.8289], ["O", 0.6693, 0.6598, 0.5159], ["O", 0.6773, 0.0845, 0.3662], ["Ta", 0.0698, 0.6772, 0.4558], ["O", 0.2234, 0.1995, 0.8174], ["Ta", 0.0644, 0.0175, 0.7974], ["O", 0.1064, 0.3489, 0.819], ["Ta", 0.6288, 0.4424, 0.3882], ["N", 0.8104, 0.1619, 0.4674], ["Ta", 0.6297, 0.1673, 0.5783], ["O", 0.145, 0.4024, 0.324], ["Ta", 0.1056, 0.4094, 0.3869], ["O", 0.5965, 0.4587, 0.6412], ["O", 0.297, 0.1108, 0.432], ["O", 0.1896, 0.0978, 0.7345], ["O", 0.616, 0.3843, 0.3236], ["Ta", 0.682, 0.9977, 0.8026], ["O", 0.0094, 0.4197, 0.6864], ["N", 0.5791, 0.1862, 0.6404], ["O", 0.8725, 0.838, 0.3234], ["O", 0.0441, 0.3669, 0.5062], ["N", 0.4777, 0.4805, 0.5612], ["O", 0.753, 0.8856, 0.8263], ["Ta", 0.6755, 0.9562, 0.6997], ["O", 0.3513, 0.2957, 0.5022], ["Ta", 0.4825, 0.5086, 0.4914], ["O", 0.781, 0.5254, 0.5691], ["O", 0.6164, 0.1516, 0.9215], ["O", 0.9711, 0.8177, 0.6726], ["O", 0.8177, 0.8402, 0.4427], ["O", 0.2867, 0.7189, 0.5583], ["N", 0.3269, 0.5385, 0.4943], ["Ta", 0.2156, 0.1704, 0.3884], ["Ta", 0.4438, 0.1884, 0.478], ["Ta", 0.4095, 0.7071, 0.4346], ["O", 0.9733, 0.7705, 0.4966], ["O", 0.794, 0.8694, 0.7083], ["Ta", 0.9039, 0.8195, 0.3879], ["N", 0.2316, 0.4436, 0.5883], ["O", 0.834, 0.7888, 0.5844], ["O", 0.0996, 0.198, 0.5413], ["O", 0.5547, 0.4048, 0.4553], ["Ta", 0.5095, 0.5228, 0.6837], ["O", 0.5289, 0.6371, 0.4364], ["O", 0.8715, 0.9903, 0.5242], ["O", 0.044, 0.527, 0.4236], ["O", 0.6934, 0.3674, 0.8361], ["Ta", 0.4295, 0.2623, 0.3059], ["Ta", 0.1787, 0.4906, 0.6506], ["Ta", 0.3812, 0.8667, 0.5186], ["O", 0.7628, 0.9836, 0.6391], ["O", 0.5238, 0.9259, 0.2849], ["O", 0.4956, 0.9228, 0.6874], ["N", 0.7944, 0.1833, 0.8384], ["O", 0.5194, 0.9866, 0.5666], ["O", 0.13, 0.3129, 0.2254], ["N", 0.7582, 0.1124, 0.7387], ["O", 0.2745, 0.5691, 0.3974], ["Ta", 0.935, 0.5103, 0.7189], ["O", 0.7525, 0.391, 0.4075], ["O", 0.979, 0.1126, 0.7784], ["H", 0.443, 0.6971, 0.2426], ["H", 0.1409, 0.2772, 0.1956], ["H", 0.4532, 0.1636, 0.22], ["H", 0.7989, 0.7748, 0.3038], ["H", 0.9256, 0.9384, 0.873], ["H", 0.132, 0.4128, 0.8445], ["H", 0.1644, 0.3085, 0.818], ["H", 0.2392, 0.9402, 0.8292]]}, "definitions": "The barrier for holes is the channel's valence edge less the insulator's, and that for electrons is the insulator's conduction edge less the channel's. By our own rule, the glass's valence edge passes over one filled level for every 20 anions, which in oxides usually puts it 0.2 to 0.7 eV under the highest, and with nitrogen can put it further. Its conduction edge passes over up to as many empty levels that are spread over fewer than ten atoms.", "run_times": ["r²SCAN and HSE06 on the channel in our DFT code, 2 runs (3 to 12 atoms): 24 to 45 s each on 16 vCPUs (AMD EPYC, Intel Xeon).", "melt, quench and vibrations of the glass with PET-MAD, 6 runs (98 atoms): 808 to 2,066 s each on 4 vCPUs (AMD EPYC, Intel Xeon).", "r²SCAN relaxation of the glass in our DFT code, 6 runs (98 atoms): 106 to 384 s each on 16 vCPUs (AMD EPYC).", "levels of the glass in our DFT code, once with HSE06 and twice with dielectric-dependent PBE0, 6 runs (98 atoms): 179 to 394 s each on 16 vCPUs (AMD EPYC).", "melt and quench of the film with PET-MAD, 16 runs (130 atoms): 721 to 2,483 s each on 4 vCPUs (AMD EPYC, Intel Xeon).", "relaxation of the sheet on the film with PET-MAD and D3, 16 runs (166 atoms): 182 to 641 s each on 4 vCPUs (AMD EPYC, Intel Xeon).", "r²SCAN+rVV10 relaxation of the stack in our DFT code, 16 runs (166 atoms): 84 to 147 s each on 16 vCPUs (AMD EPYC, Intel Xeon)."]}